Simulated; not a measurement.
{"compound": "Ga2(C7H17N2)2H4", "formula": "C14H38Ga2N4", "g_per_mol": 401.9, "ligands_with_charges_guessed_from_their_bond_lengths": {"C7H17N2": "CN(C)CC(C)(C)C[NH-], bound by 1 N to 2 metal atoms", "H": "[H-], bound by 1 H"}, "crystal": "The start is a measured structure (at 173 K, Bing Luo et al., 2001, doi:10.1021/ic0008565; COD 4319185). As it's used here, it's in P2_1/c and is made of molecules, with 2 C14H38Ga2N4 in a primitive cell.", "method": "Plane-wave PAW DFT in VASP 6.6.1, at 520 eV, without spin–orbit coupling. rev-vdW-DF2 relaxed the crystal, with its cell and in its starting symmetry unless a mode at Γ proved clearly unstable, and the free molecule. r²SCAN-D4, r²SCAN+rVV10 and, in all but the dearest crystals, PBE0-D4 are single points on those structures. The compound is taken to stay this crystal and to evaporate whole: melting, other crystal forms, the loss of a ligand and decomposition weren't calculated, so a value doesn't show that it can be sublimed. Each molecule is in a cube that keeps it over 9 Å from its images, with a dipole correction. The crystal's k-mesh is 3×2×2 for its energies, in a primitive cell of 6.2×12.0×13.7 Å, and repeats over at least 10.5 Å for its relaxation. PBE0's exact exchange is cut off at 7 Å in both phases. No other size of molecule was tried in the vapour. Its vibrations weren't calculated, so it has no vapour pressure, and the crystal's stability is untested.", "known_errors": ["In a check against measurements, rev-vdW-DF2 met our marks for enthalpies and temperatures, but missed our mark for changes between like compounds. They're mostly halides, carbonyls, cyclopentadienyls and β-diketonates, with no amide or alkoxide. Some vibrations, single points and gases' shapes were redone after its first scores.", "On 69 measured crystals the enthalpy's mean error was 13% in rev-vdW-DF2, 13% in r²SCAN-D4, 19% in r²SCAN+rVV10 and 11% in PBE0-D4, with biases of +8%, +3%, +17% and +3%. Part of that is the measurements', as two of one compound differ by 13% on average, in the 39 that have several. In rev-vdW-DF2 the change between 92 like pairs was off by 14 kJ/mol (81% of its mean size), with the right sign in 40 of the 53 changes of 10 kJ/mol or more.", "On 29, the kelvins at which a measured pressure is reached were off by 8%, 12%, 8% and 12%, in that order of methods, and the pressures by a mean 1.0, 1.6, 1.0 and 1.7 powers of ten. For the 16 metal-organics, hypothetical packings included, log10 of the calculated pressure over the measured one averaged +1.2, +1.9, +0.1 and +2.4, and 9 M(acac)3's entropies of sublimation were 12 to 20% too high, which r²SCAN+rVV10's high enthalpies offset.", "Hypothetical packings were off by 24% in 25 enthalpies and 15% in 6 temperatures, in rev-vdW-DF2. The worst temperature, ZrBr4's, was off by -44%.", "A second DFT program, our DFT code, repeated 44 early crystals' static energies on the same structures. It differed by a mean 1.5% in r²SCAN+rVV10, but was always lower in rev-vdW-DF2: by 4 to 7% for compounds with carbon, and by up to 18% for halides.", "In small crystals, 680 eV (six tested) or finer grids (five) moved the static energies by 0.6% at most. Another 3 Å on the least vacuum and the mesh's least repeat (eleven) moved them by up to 0.3%, or 2% in SbI3. A larger cell for the vibrations moved six crystals' entropies by up to 1.6%, and their lowest optical modes by up to 7%, but in 39 whose first cell had forces of over 0.04 eV/Å it moved the entropy by up to 6%, and in 17 of those a low mode by 10 to 58%. ", "For a random 30 early molecules of over 35 atoms, a longer search of the gas's shapes, from another seed, gained at most 0.6 kJ/mol (0.3% of the static energy). "], "spin": {"net_unpaired_electrons": "0", "about": "No other spin of the crystal's own molecule was calculated. The monomer's spin was chosen separately."}, "sublimation": [{"change": "Ga2(C7H17N2)2H4, crystal → Ga2(C7H17N2)2H4, gas", "static_energy_kJ_per_mol": {"rev-vdW-DF2": 134.4, "r²SCAN-D4": 123.8, "r²SCAN+rVV10": 140.2, "PBE0-D4": 124.7, "range": "16.4 kJ/mol, 13% of their mean size"}, "enthalpy_at_298_K_kJ_per_mol_guessed_as_2RT_less": {"rev-vdW-DF2": 129.4, "r²SCAN-D4": 118.9, "r²SCAN+rVV10": 135.3, "PBE0-D4": 119.8, "range": "16.4 kJ/mol, 13% of their mean size"}}, {"change": "1/2 Ga2(C7H17N2)2H4, crystal → GaC7H19N2 (the monomer), gas", "static_energy_kJ_per_mol": {"rev-vdW-DF2": 119.8, "r²SCAN-D4": 115.5, "r²SCAN+rVV10": 123.1, "PBE0-D4": 119.0, "range": "7.6 kJ/mol, 6% of their mean size"}, "enthalpy_at_298_K_kJ_per_mol_guessed_as_2RT_less": {"rev-vdW-DF2": 114.8, "r²SCAN-D4": 110.6, "r²SCAN+rVV10": 118.1, "PBE0-D4": 114.1, "range": "7.5 kJ/mol, 7% of their mean size"}}], "parts_of_the_first_static_energy_kJ_per_mol": {"parting_the_rigid_molecules_in_rev-vdW-DF2": 139.7, "their_relaxing_in_the_gas_in_rev-vdW-DF2": -5.4, "the_D4_term_of_r²SCAN-D4": 84.5, "the_D4_term_of_PBE0-D4": 137.2}, "in_rev-vdW-DF2": {"mean_bonds_Å": {"measured": {"Ga–N": 2.002}, "relaxed_crystal": {"Ga–N": 2.015}, "gas": {"Ga–N": 2.015}}, "crystal": {"density_g_per_cm3": 1.358, "short_contacts_between_molecules_Å": {"H···H": 2.23, "C···H": 3.06, "C···C": 3.79, "Ga···Ga": 3.93}, "space_group": "P2_1/c", "hall_symbol": "-P 2ybc", "cell_Å_and_degrees": [11.972, 6.177, 15.842, 90.0, 122.955, 90.0], "fractional_sites": "Ga 0.0699 0.7033 0.0226; N 0.8069 0.7346 0.1393; N 0.9003 0.6015 0.0072; C 0.8736 0.9182 0.2073; C 0.7686 0.5770 0.1881; C 0.5362 0.7917 0.8577; C 0.6302 0.4432 0.9502; C 0.6922 0.8101 0.0421; C 0.6599 0.6836 0.9470; C 0.7745 0.7087 0.9299; H 0.9074 0.0337 0.1729; H 0.9608 0.8602 0.2787; H 0.8070 0.0049 0.2250; H 0.6946 0.6463 0.2028; H 0.8565 0.5274 0.2608; H 0.7246 0.4316 0.1415; H 0.5557 0.9634 0.8508; H 0.5063 0.7093 0.7867; H 0.4509 0.7856 0.8664; H 0.5489 0.4223 0.9627; H 0.5994 0.3655 0.8779; H 0.7179 0.3554 0.0100; H 0.6013 0.8175 0.0452; H 0.7132 0.9783 0.0312; H 0.7911 0.8838 0.9264; H 0.7424 0.6405 0.8554; H 0.9067 0.6187 0.0748; H 0.1797 0.7491 0.1359; H 0.0368 0.8635 0.9348"}, "gas": {"Ga2(C7H17N2)2H4": {"search": "The learned potential OrbMol-v2 relaxed 72 shaken starts, with any groups turned, and no other isomer tried. DFT relaxed the shape that it has in the crystal's start, and the potential's lowest. The first ended lower, by 6.1 kJ/mol.", "ligand_atoms_at_bonding_distance": "Ga has 2 H and 2 N (×2)", "dipole_D": 0.0, "structure_Å": "Ga -1.253 0.331 0.650; Ga 1.253 -0.331 -0.650; N 1.829 3.066 2.082; N -1.829 -3.066 -2.082; N 0.708 0.579 1.060; N -0.708 -0.579 -1.060; C 0.726 3.936 2.482; C 2.908 3.846 1.484; C -0.726 -3.936 -2.482; C -2.908 -3.846 -1.484; C 2.969 0.008 4.112; C 3.634 0.558 1.766; C -2.969 -0.008 -4.112; C -3.634 -0.558 -1.766; C 2.291 2.204 3.186; C -2.291 -2.204 -3.186; C 2.535 0.720 2.823; C -2.535 -0.720 -2.823; C 1.215 0.066 2.351; C -1.215 -0.066 -2.351; H -0.117 3.332 2.847; H 0.379 4.513 1.611; H 1.017 4.655 3.280; H 3.331 4.586 2.202; H 2.529 4.392 0.608; H 3.721 3.189 1.153; H 0.117 -3.332 -2.847; H -0.379 -4.513 -1.611; H -1.017 -4.655 -3.280; H -3.331 -4.586 -2.202; H -2.529 -4.392 -0.608; H -3.721 -3.189 -1.153; H 2.188 0.071 4.888; H 3.170 -1.057 3.918; H 3.889 0.457 4.520; H 4.582 0.995 2.121; H 3.811 -0.510 1.559; H 3.371 1.041 0.814; H -2.188 -0.071 -4.888; H -3.170 1.057 -3.918; H -3.889 -0.457 -4.520; H -4.582 -0.995 -2.121; H -3.811 0.510 -1.559; H -3.371 -1.041 -0.814; H 3.216 2.624 3.640; H 1.522 2.223 3.979; H -3.216 -2.624 -3.640; H -1.522 -2.223 -3.979; H 0.459 0.217 3.148; H 1.363 -1.025 2.266; H -0.459 -0.217 -3.148; H -1.363 1.025 -2.266; H 0.948 1.585 1.040; H -0.948 -1.585 -1.040; H -1.888 1.723 0.300; H -1.860 -0.696 1.667; H 1.888 -1.723 -0.300; H 1.860 0.696 -1.667"}, "GaC7H19N2 (the monomer)": {"search": "The learned potential OrbMol-v2 relaxed 40 shaken starts, with its groups turned and its ligands swung about the metal. DFT relaxed the shape that it has in the crystal's start, and the potential's lowest. The second ended lower, by 45.4 kJ/mol.", "net_unpaired_electrons": 0, "ligand_atoms_at_bonding_distance": "Ga has 2 H and 2 N", "dipole_D": 4.44, "structure_Å": "Ga 1.567 -0.417 -0.037; N 0.402 -1.076 -1.346; N 0.016 0.444 1.243; C 0.631 1.485 2.092; C -0.552 -0.603 2.114; C -2.550 1.384 -1.499; C -2.554 -0.838 -0.383; C -0.594 -0.145 -1.832; C -1.010 1.100 0.374; C -1.662 0.337 -0.804; H 0.055 -2.030 -1.267; H 2.238 -1.465 0.912; H 2.238 0.938 -0.462; H 1.105 2.243 1.455; H 1.400 1.025 2.728; H -0.129 1.968 2.735; H -1.419 -0.213 2.681; H 0.222 -0.934 2.818; H -0.866 -1.464 1.517; H -3.035 0.942 -2.383; H -3.345 1.750 -0.828; H -1.960 2.252 -1.836; H -3.206 -0.578 0.468; H -3.203 -1.126 -1.225; H -1.967 -1.727 -0.109; H -0.072 0.758 -2.208; H -1.143 -0.567 -2.698; H -1.814 1.485 1.039; H -0.501 1.978 -0.058"}}}, "run_times": ["r²SCAN single point on a molecule, to choose its spin, in VASP, 2 runs (29 to 58 atoms): 47 to 55 s each on 16 vCPUs (AMD EPYC, Intel Xeon).", "rev-vdW-DF2 relaxation of a crystal and its cell in VASP (116 atoms): 361 s on 16 vCPUs (AMD EPYC).", "single points on a crystal, up to r²SCAN+rVV10, in VASP (116 atoms): 599 s on 16 vCPUs (AMD EPYC).", "single points on a crystal, up to PBE0, in VASP (116 atoms): 4,302 s on 32 vCPUs (AMD EPYC).", "rev-vdW-DF2 single point on a molecule in its crystal's shape, in VASP (58 atoms): 199 s on 16 vCPUs (AMD EPYC).", "a search of a molecule's shapes, with the learned potential OrbMol-v2, 3 runs (29 to 58 atoms): 102 to 315 s each on 8 vCPUs (Intel Xeon).", "rev-vdW-DF2 relaxation of a molecule in VASP, 4 runs (29 to 58 atoms): 243 to 1,084 s each on 16 vCPUs (AMD EPYC).", "single points on a molecule, up to r²SCAN+rVV10, in VASP, 2 runs (29 to 58 atoms): 322 to 566 s each on 16 vCPUs (AMD EPYC).", "single points on a molecule, up to PBE0, in VASP, 2 runs (29 to 58 atoms): 129 to 650 s each on 16 vCPUs (AMD EPYC, Intel Xeon)."]}